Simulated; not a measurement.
{"formula": "C10H8MnN6O4S2", "space_group": "P-1", "property": "orbital make-up of the electronic states", "method": {"name": "r²SCAN+rVV10, with Löwdin's projections of the states", "program": "our DFT code", "known_error": "In our tests on 61 crystals, our DFT code and VASP agreed within 0.05 eV on a centre and 1 point on a share nine times in ten, but another choice of orbitals often changes a share by 10 to 60% of itself, and typically moves a centre by 0.1 eV, or by 0.3 for an early metal's d and 0.7 for a metal's p."}, "notes": ["Our DFT code projects the states on free atoms' orbitals, made orthogonal by Löwdin's method, and our own script averages over energy, so counts and shares are approximate.", "A shell's centre is the mean energy of the middle 80% of its filled states, over all its element's atoms, and its marks are the means around their 10% and 90% points. Its count includes its share of the bonds, so a formally empty shell has one too.", "Energies are from the valence-band top, and states are counted down to −12 eV. A shell may have gaps between its marks, so its centre is a mean and needn't be a level. Weight in a distant band can pull a mark far out, and the centre too.", "The shares of the highest filled and the lowest empty state are means over any states that are degenerate with them. Those within 0.3 eV can differ, since a flatter band nearby can outweigh that state.", "The rest of the states lies in shells that aren't named, such as most elements' outer s, or in no orbital, as between the atoms. Most metals' empty p shells aren't projected on, so their neighbours' counts and shares take in part of that weight.", "The remaining notes are on the crystal's structure and ground state.", "Without a U, the gap in r²SCAN+rVV10 of a compound with moments on an open d shell can be several times too narrow.", "r²SCAN+rVV10 can choose the wrong magnetic order, or give one to a crystal that really has none."], "caution": "Some of these results are doubtful; see the notes after them.", "structure": {"cell": {"a": 6.846, "b": 7.014, "c": 8.114, "alpha": 83.77, "beta": 67.2, "gamma": 75.21}, "sites": [["Mn", "1a", 0, 0, 0], ["C", "2i", 0.1562, 0.304, 0.6821], ["C", "2i", 0.1834, 0.9079, 0.5298], ["C", "2i", 0.1976, 0.0042, 0.3715], ["C", "2i", 0.3528, 0.5405, 0.9197], ["C", "2i", 0.4293, 0.3509, 0.9654], ["O", "2i", 0.0283, 0.177, 0.1865], ["O", "2i", 0.351, 0.8714, 0.9125], ["N", "2i", 0.0144, 0.0947, 0.3412], ["N", "2i", 0.0674, 0.2241, 0.8166], ["N", "2i", 0.4238, 0.6899, 0.9544], ["H", "2i", 0.2355, 0.5807, 0.8557], ["H", "2i", 0.3249, 0.8336, 0.5605], ["H", "2i", 0.3507, 0.0159, 0.266], ["H", "2i", 0.3739, 0.2279, 0.9445], ["S", "2i", 0.2802, 0.4119, 0.5006]], "relaxed_in": "r²SCAN+rVV10", "starting_structure": "a measured one from the Crystallography Open Database"}, "values": {"filled_shells": {"Mn 3d": {"electrons_per_atom": 5.1, "centre_eV": -2.22, "lower_mark_eV": -5.5, "upper_mark_eV": -0.2}, "C 2p": {"electrons_per_atom": 2.4, "centre_eV": -6.38, "lower_mark_eV": -10.3, "upper_mark_eV": -3.1}, "O 2p": {"electrons_per_atom": 4.5, "centre_eV": -4.54, "lower_mark_eV": -9.4, "upper_mark_eV": -2.0}, "N 2p": {"electrons_per_atom": 2.8, "centre_eV": -6.41, "lower_mark_eV": -9.9, "upper_mark_eV": -1.5}, "H 1s": {"electrons_per_atom": 0.6, "centre_eV": -7.78, "lower_mark_eV": -9.8, "upper_mark_eV": -6.5}, "S 3p": {"electrons_per_atom": 4.3, "centre_eV": -2.58, "lower_mark_eV": -6.3, "upper_mark_eV": -0.8}}, "shares_within_0.3_eV_of_the_valence_band_top_percent": {"Mn 3d": 51, "N 2p": 13, "O 2p": 10, "C 2p": 10, "S 3p": 7, "the rest": 9}, "shares_within_0.3_eV_of_the_conduction_band_bottom_percent": {"N 2p": 42, "C 2p": 31, "O 2p": 18, "Mn 3d": 3, "S 3p": 1, "the rest": 4}, "shares_of_the_highest_filled_state_percent": {"Mn 3d": 52, "N 2p": 12, "O 2p": 12, "C 2p": 9, "S 3p": 6, "the rest": 9}, "shares_of_the_lowest_empty_state_percent": {"N 2p": 44, "C 2p": 33, "O 2p": 18, "S 3p": 1, "the rest": 4}}, "ground_state": {"method": "r²SCAN+rVV10", "program": "our DFT code", "energy_above_hull_meV_per_atom": 455, "magnetic_order": "antiferromagnetic"}, "notes_on_the_results": {"notes": ["What a shell has below the lowest energy that is counted, as in the 2s bands of N, O and F, is left out, so its count can be short. That limit may run through a band here, so the marks and centres of C 2p may depend on it.", "The remaining notes are on the crystal's structure and ground state.", "Its volume ends 5% smaller than in the measured structure from which it began. The calculation leaves out thermal and zero-point expansion."]}, "run_times": {"this_property": ["Our DFT code, r²SCAN+rVV10 single point with density of states (62 atoms, 36 k-points, 324-point k-mesh for the density of states, spin-polarised): 7.6 min on 16 vCPUs (AMD EPYC)."]}}